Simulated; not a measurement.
{"formula": "La6CoPdPt2", "space_group": "R3", "property": "Bader charges", "method": {"name": "r²SCAN, with Bader's analysis of the density", "program": "our DFT code", "known_error": "In our tests on over 100 crystals, our DFT code's and VASP's mean charges of an element differed by 0.01 e in the median, and by about 0.3 e at most, in perchlorates, where our DFT code's match a calculation with all the electrons."}, "notes": ["Sites are numbered by element in the order of the structure's list, and are given only where an element's atoms differ by 0.05 e or more.", "A Bader charge is not an oxidation state: in a salt it's usually smaller, and in an alloy it also counts how the atoms share the space.", "Our own script averages the atoms' charges, and gives any maximum of the density on a bond between two like atoms of a non-metal or metalloid to those atoms.", "Electrons between the atoms, as in an electride, count as an atom's unless the density has a maximum there.", "The values leave out spin–orbit coupling.", "The remaining notes are on the crystal's structure and ground state.", "r²SCAN puts the magnetic metals Cr, Fe and Co too low in energy beside many of their compounds, so one that has been made can seem unstable, most of all where that element is among its competing phases."], "structure": {"cell": {"a": 7.191, "c": 19.969}, "sites": [["La", "9b", 0.0017, 0.6591, 0], ["La", "9b", 0.0382, 0.3452, 0.8273], ["Co", "3a", 0, 0, 0.0694], ["Pd", "3a", 0, 0, 0.5699], ["Pt", "3a", 0, 0, 0.4252], ["Pt", "3a", 0, 0, 0.9201]], "relaxed_in": "r²SCAN", "starting_structure": "a calculated one from the Alexandria database"}, "values": {"mean_charges_e": {"La": 1.11, "Co": -1.5, "Pd": -1.45, "Pt": -1.83}, "charges_of_unlike_sites_e": {"La1": 1.13, "La2": 1.08}, "mean_basin_volumes_Å3": {"La": 29.0, "Co": 25.7, "Pd": 31.3, "Pt": 33.1}, "electrons_outside_the_atoms_per_formula_unit": 0.05}, "ground_state": {"method": "r²SCAN", "program": "our DFT code", "energy_above_hull_meV_per_atom": 108, "magnetic_order": "none"}, "notes_on_the_results": {"notes": ["The density has maxima away from the nuclei, whose 0.05 electrons per formula unit belong to no atom."]}, "run_times": {"this_property": ["Our DFT code, r²SCAN single point with Bader charges (10 atoms, 7×7×7 k-mesh): 28 s on 16 vCPUs (AMD EPYC)."]}}